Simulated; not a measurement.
{"formula": "MgAu2Sb", "space_group": "P4/mmm", "property": "Mössbauer parameters", "of": {"nucleus": "197Au"}, "method": {"name": "r²SCAN", "program": "dft", "known_error": "Those of linear gold(I) were 11 to 38% too small, and those of square-planar gold(III) up to 1.9 mm/s off, most of all where the measured one is near zero."}, "notes": ["Spin–orbit coupling is left out, which can move the gradients at and beside Au and Sb. In our tests it moved some heavy elements' by next to nothing, and Bi's in Bi₂Se₃ by over half.", "The line was fitted to shifts from −1.47 to +2.45 mm/s, so one outside that range may be further off."], "values": {"sites": {"Au": {"isomer_shift_mm_per_s": null, "quadrupole_splitting_mm_per_s": -2.31, "Vzz_1e21_V_per_m2": -21.8, "asymmetry": 0.02, "Vzz_axis": "along c (towards a neighbouring Au)"}}}, "structure": {"cell": {"a": 3.722, "c": 5.763}, "sites": [["Mg", "1a", 0, 0, 0], ["Au", "2h", 0.5, 0.5, 0.2369], ["Sb", "1b", 0, 0, 0.5]], "relaxed_in": "r²SCAN", "starting_structure": "a calculated one from the Alexandria database"}, "ground_state": {"method": "r²SCAN", "program": "dft", "energy_above_hull_meV_per_atom": 150, "magnetic_order": "none"}, "notes_on_the_results": {"notes": ["The parameters are for atoms at rest. Velocities are for the γ ray of 77.3 keV. The splitting has the sign of eQVzz, for the ground level's tabulated quadrupole moment Q of +547 mb (Stone, IAEA, INDC(NDS)-0833, 2021).", "At Au the isomer shift comes out as +2.63 mm/s.", "By Löwdin's projections in the DFT code, Au's d orbitals hold 9.76 electrons, and dxy + dx²−y² − (dxz + dyz)/2 − dz² is +0.03, with z along the axis of Vzz. These counts move charge from anions to cations, so they compare only between sites with like neighbours, and to about 0.03 electron. A positive imbalance makes Vzz more positive, but uneven p orbitals, which aren't counted, often outweigh it.", "The isomer shift is against a source in Pt, from the density at the nucleus by a straight line that is fitted to the measured shifts of 12 sites. It misses those by nearly a fifth of their range, so the shift isn't given as a value.", "The remaining notes are on the crystal's structure and ground state.", "The crystal's relaxation began in space group Pmmm with 4 atoms in the primitive cell, and ended within 0.03 Å of the higher symmetry of space group P4/mmm."]}, "run_times": {"this_property": ["r²SCAN single point with electric field gradients (4 atoms, 12,348 k-points): 2.4 min on 4 vCPUs (Intel Xeon).", "r²SCAN single point with electric field gradients on a coarser k-mesh as a check (4 atoms, 4,800 k-points): 80 s on 4 vCPUs (Intel Xeon).", "r²SCAN single point (4 atoms, 2,700 k-points): 53 s on 4 vCPUs (Intel Xeon).", "Together these used 19 vCPU-minutes."]}}